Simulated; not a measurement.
{"formula": "C3H4LiN7O", "space_group": "P-1", "property": "Seebeck coefficient against doping and temperature", "of": {"carriers": "electrons"}, "method": {"name": "Boltzmann equation at a constant relaxation time, on HSE06's bands with spin–orbit coupling, as our own script fitted them to its levels and r²SCAN's", "program": "The DFT code and BoltzTraP2 26.3.1", "known_error": "In our only tests with gaps over 1 eV in r²SCAN, on three oxides and TiCoSb, whose gaps reach 2.2 eV, it fell short of all 14 measured coefficients, typically by a third. Our checks add no k-points between the lines that a note describes, so a value can occasionally be off by several times what they show, above all where many bands cross near an edge, as in a supercell."}, "notes": ["Each mass is that of one parabolic band with as many electrons and the same conductivity or Seebeck coefficient.", "The values without an axis are for grains of all orientations side by side. In so low a symmetry the axes are the conductivity's principal ones, which are found anew at each doping and temperature.", "While one sign of carrier conducts, the coefficient depends on how the relaxation time changes with energy, and not on its length. The second set of values has scattering in proportion to the density of states, which in doped crystals missed measurements by more, nearly always falling short, and sometimes had the wrong sign.", "The highest power factor is sought among the dopings of 10¹⁷ to 10²¹ per cm³ that give the coefficient the carriers' own sign, and leave the Fermi level within 0.5 eV of the gap.", "Doping only moves the Fermi level in the static crystal's bands, which is crude at 10²¹ per cm³. Phonon drag and polarons are left out, and whether the crystal can be so doped or so heated isn't calculated.", "The remaining notes are on the crystal's structure and ground state.", "The gap in r²SCAN+rVV10 is typically 20 to 30% too narrow, by our tests."], "structure": {"cell": {"a": 3.385, "b": 9.813, "c": 10.438, "alpha": 115.7, "beta": 89.79, "gamma": 99.26}, "sites": [["Li", "2i", 0.0112, 0.3208, 0.0007], ["C", "2i", 0.0815, 0.7614, 0.3146], ["C", "2i", 0.2056, 0.5496, 0.3126], ["C", "2i", 0.2854, 0.7755, 0.5478], ["O", "2i", 0.4545, 0.2152, 0.0009], ["N", "2i", 0.0266, 0.6554, 0.1828], ["N", "2i", 0.1058, 0.5213, 0.1815], ["N", "2i", 0.1945, 0.6998, 0.4006], ["N", "2i", 0.2611, 0.9222, 0.6256], ["N", "2i", 0.37, 0.9456, 0.7574], ["N", "2i", 0.4025, 0.707, 0.6227], ["N", "2i", 0.4531, 0.8191, 0.7557], ["H", "2i", 0.0414, 0.8796, 0.3529], ["H", "2i", 0.29, 0.4699, 0.3493], ["H", "2i", 0.4156, 0.114, 0.9153], ["H", "2i", 0.4645, 0.1954, 0.0865]], "relaxed_in": "r²SCAN+rVV10", "starting_structure": "a measured one from the Crystallography Open Database"}, "values": {"net_doping_per_cm3": [1e+18, 1e+19, 1e+20, 1e+21], "seebeck_coefficient_microvolt_per_K": {"300 K": [-569, -372, -184, -44], "600 K": [-651, -452, -257, -78], "900 K": [-692, -494, -296, -109]}, "seebeck_coefficient_with_scattering_by_density_of_states_microvolt_per_K": {"300 K": [-519, -322, -138, -34], "600 K": [-606, -409, -216, -63], "900 K": [-656, -458, -263, -89]}, "seebeck_coefficient_by_axis_microvolt_per_K": {"best conducting": {"300 K": [-575, -377, -190, -44], "600 K": [-655, -457, -261, -77], "900 K": [-693, -495, -298, -118]}, "second": {"300 K": [-578, -381, -194, -59], "600 K": [-669, -471, -276, -96], "900 K": [-713, -515, -317, -115]}, "third": {"300 K": [-553, -355, -164, -5], "600 K": [-615, -417, -219, -30], "900 K": [-649, -450, -252, -59]}}, "conductivity_over_relaxation_time_1e18_per_ohm_m_s": {"300 K": [0.014, 0.14, 1.4, 10], "600 K": [0.012, 0.12, 1.2, 9.4], "900 K": [0.011, 0.11, 1.0, 8.5]}, "conductivity_over_relaxation_time_by_axis_1e18_per_ohm_m_s": {"best conducting": {"300 K": [0.018, 0.18, 1.8, 15], "600 K": [0.016, 0.16, 1.6, 13], "900 K": [0.014, 0.14, 1.4, 12]}, "second": {"300 K": [0.013, 0.13, 1.3, 12], "600 K": [0.012, 0.12, 1.2, 11], "900 K": [0.012, 0.12, 1.2, 11]}, "third": {"300 K": [0.012, 0.12, 1.2, 4.7], "600 K": [0.0086, 0.086, 0.8, 4.0], "900 K": [0.0062, 0.061, 0.58, 3.4]}}, "fermi_level_above_the_conduction_band_bottom_eV": {"300 K": [-0.11, -0.05, 0.02, 0.17], "600 K": [-0.27, -0.15, -0.03, 0.16], "900 K": [-0.46, -0.28, -0.09, 0.15]}, "conductivity_mass_in_electron_masses": {"300 K": [1.9, 2.0, 2.0, 2.7], "600 K": [2.3, 2.3, 2.3, 3.0], "900 K": [2.6, 2.6, 2.7, 3.3]}, "seebeck_mass_in_electron_masses": {"300 K": [1.8, 1.8, 1.8, 1.5], "600 K": [1.7, 1.7, 1.7, 1.4], "900 K": [1.6, 1.6, 1.5, 1.3]}, "highest_power_factor_over_relaxation_time_1e10_W_per_m_K2_s": {"300 K": 4.9, "600 K": 9.6, "900 K": 13}, "doping_at_that_power_factor_per_cm3": {"300 K": 2e+20, "600 K": 3e+20, "900 K": 4e+20}, "seebeck_coefficient_at_that_power_factor_microvolt_per_K": {"300 K": -145, "600 K": -170, "900 K": -178}, "gap_of_these_bands_eV": 4.96}, "ground_state": {"method": "r²SCAN+rVV10", "program": "dft", "energy_above_hull_meV_per_atom": 234, "magnetic_order": "none"}, "notes_on_the_results": {"notes": ["The bands are r²SCAN's, corrected by a fit to HSE06's own levels at 40 k-points. Near the edges the fit misses a point that is left out of it by about 2 meV, on average.", "The bands have a gap of 4.96 eV, against a gap of 4.07 eV in r²SCAN with spin–orbit coupling.", "Within 0.3 eV of their bottom, the conduction bands have minima at the zone-boundary point k = (0.5, −0.5, 0.5) (one valley). Here k is in the reciprocal axes of the conventional cell. Valleys with a barrier of under 15 meV between them count as one. Where two bands cross, the interpolation can make the crossing look like a valley.", "The sums count the calculated bands' states within 1.2 eV of the band edges, with BoltzTraP2's limit on the Fermi function's argument (fd._FD_XMAX) set to 60. For the second set, our script finds the mean squared velocity at each energy in bins of 0.005 meV, on up to eight randomly shifted k-meshes.", "BoltzTraP2 interpolated the bands from 664 k-points that symmetry leaves distinct, and misses further points near the edges by about 1 meV. The crystal's lattice planes lie up to 9.4 Å apart, so each k-point near a band edge was put on a line of 12 across the zone, at right angles to those planes. As a check, the sums were repeated with lines of half as many, and with a Fourier series that is smoother from one line to the next, each time with other random shifts. That changes the given tables of Seebeck coefficients and conductivities by 1% or less, with a coefficient's size taken as at least 86 μV/K and at most 500."]}, "run_times": {"this_property": ["r²SCAN single point, 2 runs (32 atoms): 6 s (40 k-points) and 14 s (144 k-points) on 16 vCPUs (AMD EPYC).", "r²SCAN single point with band energies, 2 runs (32 atoms, 40 k-points): 8 s (bands at 29 k-points) and 16 s (bands at 101 k-points) on 16 vCPUs (AMD EPYC).", "r²SCAN+SOC single point with band energies, 5 runs (32 atoms, 40 k-points): from 8 s (bands at 8 k-points) to 75 s (bands at 74 k-points) on 16 vCPUs, summing to 3.2 min.", "Gaussian-process model of a hybrid's correction to the bands, 3 runs: 1 to 2 s each on 4 vCPUs (Intel Xeon), summing to 5 s.", "HSE06+SOC single point with band energies, 2 runs (32 atoms, 16 k-points, light settings): 75 s (bands at 18 k-points) and 2.6 min (bands at 12 k-points) on 16 vCPUs.", "r²SCAN+SOC single point with band energies, 4 runs (32 atoms, 40 k-points): from 69 s to 4.9 min (both of those: bands at 114 k-points) on 16 vCPUs (Intel Xeon), summing to 8.9 min.", "BoltzTraP2, band interpolation and Boltzmann transport, 3 runs (32 atoms, 8 bands): from 7 s (334 irreducible k-points) to 11 s (664 irreducible k-points) on 4 vCPUs (AMD EPYC), summing to 27 s.", "BoltzTraP2, band interpolation and search for valleys (32 atoms, 8 bands, 216 irreducible k-points): 2 s on 4 vCPUs (AMD EPYC).", "Together these used 4.5 vCPU-hours."]}}